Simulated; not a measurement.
{"step": "CH3CH2CH2CH* → CH3CH2CH2C* + H*", "face": "Al₃Ti(110)", "about": "Part of a network of reactions for the thermal atomic layer deposition of Al3Ti on itself. The slab was cut from the crystal at rev-vdW-DF2's lattice (a = 3.833, c = 8.610 Å), and is 8.1 Å thick, with its lowest 57% of atoms held and Al outermost. In rev-vdW-DF2 it had the lowest surface energy of 23 endings of 9 low-index faces that aren't polar, each in its smallest cell, at chemical potentials midway between those of the film's equilibria with its two neighbouring solids. In rev-vdW-DF2's tests of this slab with Cl, CO and an adatom, a finer k-mesh than the energies' moved an energy of adsorption by up to 0.03 eV (1.9%), a wider cell (where the site was the same) by 0.007 eV (0.5%), and more held layers by 0.07 eV (4.5%), where the percentages are of those energies' mean size.", "method": "Plane-wave PAW DFT in our DFT code. rev-vdW-DF2 made the structures and vibrations, from starts that learned potentials proposed, and r²SCAN+rVV10, optB88-vdW and RPBE are single points on those structures. optB88-vdW is close kin to rev-vdW-DF2, so their agreement shows little, and RPBE has no dispersion, so it binds large fragments too weakly. A star marks what is adsorbed. Each fragment is alone in its cell on a clean face, where a film that grows is crowded and rough. Energies are electronic, with no zero-point energy unless they say so. The slab is Al66Ti18, with its lowest 48 atoms held, in a cell of 1.40 nm² by 27.5 Å, with a dipole correction. Its k-mesh is 2×2 shifted for structures and 3×3 shifted for energies, which are extrapolated from a Gaussian smearing of 0.2 eV. Each energy had a search for lower electronic states. rev-vdW-DF2's also tested for a magnet, and the other methods have spin only where it found one. Wavenumbers are with the slab held still, so by the reduced mass the stretch of a bond to one of its atoms is too low, by up to about half where that atom is much the lighter. Reactants and products are each at their lowest found, and apart, from runs that aren't among those timed here. Atoms count as bonded within 1.22 times the sum of their covalent radii plus 0.1 Å, and hollows of different stacking aren't told apart.", "search": "The learned potential PET-MAD began 18 scans and 40 guesses with the bonds half made, and refined the lowest, which it also tried at 24 other places. Another learned potential climbed from 32 copies of the lowest tops. DFT tried 4 of the lowest paths, and a lower one may exist. Moves between sites and conformers are taken to be faster than the step. One calculator jumped between all these structures, which is the likely cause of any warning on its trajectory's energy.", "known_errors": ["Against 15 barriers of small molecules on Ru, Rh, Ir and NiAl, derived from measurements (three are those of functionals that match molecular beams, one of them RPBE), the mean absolute error was 0.41 eV (46% of the mean size) in rev-vdW-DF2, 0.50 (55%) in r²SCAN+rVV10, 0.35 (39%) in optB88-vdW and 0.16 (18%) in RPBE. On average rev-vdW-DF2 put the 7 from the gas 0.56 eV (77%) too low, the 5 splittings on the surface 0.29 eV (31%) too low and the 3 recombinations 0.28 eV (22%) too high. In rev-vdW-DF2, 29 differences between them of over 0.2 eV (0.87 on average) were 58% off, and 86% had the right sign. So rev-vdW-DF2 missed our pass mark (0.2 eV and 25%, with differences under 50% off and 85% right in sign). RPBE met it. Trends between faces are barely tested. No measured case had a halogen, a precursor or a large ligand, or was on Mo or a silicide.", "A random 162 steps were searched again on PET-MAD alone, about three times as hard and from another seed. In rev-vdW-DF2 its top was over 0.1 eV lower (about 14% of a typical barrier) in 24, and that much higher in 11. Only 10 of the lower ones were converged saddles that lead to the products, and those were at most 0.5 eV lower.", "As a test of the program alone, VASP made r²SCAN+rVV10 single points on the same structures for 1099 steps of smaller fragments without spin. Its barriers differed from our DFT code's by a mean 0.004 eV (0.6% of their mean size), and by at most 0.03."], "outcome": "The top is a saddle that was converged on DFT's forces, with a negative curvature along its mode. DFT relaxations from its two sides gave the structures before and after it. Those could stop at 0.05 eV/Å, so either may be a shelf and no true minimum.", "top_above_the_reactants_eV": {"rev-vdW-DF2": 0.5, "r²SCAN+rVV10": 0.55, "optB88-vdW": 0.55, "RPBE": 0.62, "range": "0.12 eV, 22% of their mean size (0.05 eV without RPBE)"}, "reaction_energy_eV": {"rev-vdW-DF2": 0.19, "r²SCAN+rVV10": 0.24, "optB88-vdW": 0.19, "RPBE": 0.34, "range": "0.15 eV, 63% of their mean size (0.05 eV without RPBE)", "signs": "agree"}, "rates": {"about": "By transition-state theory, at kT/h over the highest in free energy of the top and the two sides, with no tunnelling, diffusion or count of equivalent paths. Where two fragments meet, a constant is per site, and is to be multiplied by both coverages. The adsorbate's atoms vibrate harmonically on a rigid slab, with imaginary modes and those under 50 cm⁻¹ raised to that, which understates the entropy of what is loosely bound.", "°C": [200, 300, 400], "forward": {"rev-vdW-DF2_zero_point_change_to_the_top_eV": -0.15, "rev-vdW-DF2_prefactor_over_the_top_at_300_°C_per_s": "6.5e+12", "log10_rate_constant_per_s": {"rev-vdW-DF2": [9.1, 9.8, 10.3], "r²SCAN+rVV10": [8.5, 9.3, 9.9], "optB88-vdW": [8.5, 9.3, 9.9], "RPBE": [7.8, 8.7, 9.4], "range": [1.3, 1.1, 0.9], "range_without_RPBE": [0.6, 0.5, 0.4]}}, "backward": {"rev-vdW-DF2_zero_point_change_to_the_top_eV": -0.04, "rev-vdW-DF2_prefactor_over_the_top_at_300_°C_per_s": "9.6e+12", "log10_rate_constant_per_s": {"rev-vdW-DF2": [10.0, 10.6, 11.0], "r²SCAN+rVV10": [10.0, 10.6, 11.0], "optB88-vdW": [9.5, 10.1, 10.6], "RPBE": [10.4, 10.9, 11.3], "range": [0.9, 0.8, 0.7], "range_without_RPBE": [0.5, 0.5, 0.4]}}}, "in_rev-vdW-DF2": {"apart": {"CH3CH2CH2CH*": "C to 2 Al and 1 Ti; H to 1 Ti", "CH3CH2CH2C*": "C to 2 Al and 1 Ti", "H*": "H to 2 Al and 1 Ti"}, "along_the_path": {"before": {"eV_against_the_top_on_the_structures_mesh": -0.51, "parting_C1–H2_Å": 1.15, "bonded": "C to 2 Al and 1 Ti; H to 1 Ti"}, "top": {"eV_against_the_top_on_the_structures_mesh": 0.0, "parting_C1–H2_Å": 1.63, "bonded": "C to 2 Al and 1 Ti; H to 1 Al and 1 Ti"}, "after": {"eV_against_the_top_on_the_structures_mesh": -0.28, "parting_C1–H2_Å": 2.4, "bonded": "C to 2 Al and 1 Ti; H to 2 Al and 1 Ti"}}, "at_the_top": {"bonds_to_the_slab_Å": {"C1–Al(s)": [2.0, 2.03], "C1–Ti(s)": [2.17], "H2–Ti(s)": [1.79], "H2–Al(s)": [1.93]}, "own_bonds_Å": {"C1–C3": 1.53, "C3–C6": 1.54, "C6–C9": 1.53}, "bader_charge_e": -2.08, "bader_charges_e": {"C1": -1.61, "C3": 0.05, "C6": 0.05, "C9": 0.02}, "work_function_eV": {"clean": 4.3, "with_it": 4.07}, "d_band_centre_of_the_bonded_atoms_when_clean_eV": 1.23, "largest_move_of_a_slab_atom_Å": 0.22, "wavenumbers_cm-1": "775i 51 83 103 144 188 257 349 358 431 464 530 746 833 857 964 1040 1063 1070 1205 1241 1291 1322 1358 1401 1423 1440 1447 1543 2833 2860 2896 2915 2942 2974 3000", "structure_Å": "C1 0.00 0.00 0.79; H2 -0.56 1.51 0.51; C3 0.08 0.35 2.28; H4 0.83 1.16 2.40; H5 -0.88 0.80 2.60; C6 0.44 -0.78 3.25; H7 0.58 -0.34 4.25; H8 1.43 -1.20 2.97; C9 -0.59 -1.91 3.33; H10 -0.33 -2.62 4.13; H11 -1.59 -1.51 3.55; H12 -0.65 -2.48 2.39; Ti(s) 0.05 1.04 -1.11; Al(s) -1.39 -1.25 0.09; Al(s) 1.49 -1.16 0.06; Al(s) -1.27 3.23 0.00"}}, "run_times": ["a search for a fragment's poses with the learned potential PET-MAD (96 atoms): 846 s on 16 vCPUs (Intel Xeon).", "a search for a step's saddles with the learned potential PET-MAD (96 atoms): 851 s on 16 vCPUs (Intel Xeon).", "rev-vdW-DF2 search for a saddle and its ends in our DFT code, with the learned potential PET-MAD choosing the steps, 2 runs (96 atoms): 448 to 1,274 s each on 16 vCPUs (AMD EPYC, Intel Xeon).", "rev-vdW-DF2 relaxation of a slab in our DFT code (84 atoms): 22 s on 16 vCPUs (AMD EPYC).", "rev-vdW-DF2 single point on a slab in our DFT code, with a search for lower electronic states, 3 runs (84 to 96 atoms): 15 to 220 s each on 16 vCPUs (AMD EPYC).", "r²SCAN+rVV10 single point on a slab in our DFT code, with a search for lower electronic states, 2 runs (84 to 96 atoms): 85 to 109 s each on 16 vCPUs (AMD EPYC).", "optB88-vdW single point on a slab in our DFT code, with a search for lower electronic states, 2 runs (84 to 96 atoms): 29 to 49 s each on 16 vCPUs (AMD EPYC).", "RPBE single point on a slab in our DFT code, with a search for lower electronic states, 2 runs (84 to 96 atoms): 21 to 101 s each on 16 vCPUs (AMD EPYC, Intel Xeon).", "searches for saddles and their ends with a learned potential, and not DFT (96 atoms): 6 s on one shared H100.", "rev-vdW-DF2 force constants of an adsorbate by finite differences in our DFT code, 2 runs (96 atoms): 430 to 728 s each on 16 vCPUs (AMD EPYC)."]}